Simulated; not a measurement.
{"formula": "La2Au3GaAl4", "space_group": "P-4m2", "property": "phonon-limited electrical resistivity", "method": {"name": "Harmonic phonons and their coupling to the electrons by linear response in r²SCAN, without spin–orbit coupling, and then the Boltzmann equation, whose result our own script scales to the converged plasma energy", "program": "dft", "known_error": "In our tests it gave 0.35 to 1.6 times the measured resistivities of 37 compounds, and typically 0.85 times."}, "notes": ["Ga and Al are ordered here on sites with like surroundings, over which a real sample may mix them at random. The resistivity is the ordered model's. Scattering by disorder is left out, and can far outweigh the phonons', so the disordered alloy's may be many times higher.", "The mesh of phonons stands for a supercell 12 Å wide. The electrons' smearing of 0.4 eV, with which the phonons were calculated, can hide a weak charge-density wave. For the sums over the Fermi surface, the phonons and their coupling were interpolated onto a much denser mesh.", "The resistivity that is given without an axis is the inverse of the conductivity's mean over directions, the mean free path is a mean too, and the plasma energy a root mean square.", "Spin–orbit coupling is left out, which may matter with Au.", "In our tests on 20 superconductors, λ in r²SCAN was typically 1.5 times the value inferred from experiment."], "caution": "Some of these results are doubtful; see the notes after them.", "structure": {"cell": {"a": 4.414, "c": 10.6}, "sites": [["La", "2g", 0, 0.5, 0.247], ["Au", "1a", 0, 0, 0], ["Au", "2g", 0, 0.5, 0.6283], ["Ga", "1b", 0.5, 0.5, 0], ["Al", "1c", 0.5, 0.5, 0.5], ["Al", "1d", 0, 0, 0.5], ["Al", "2g", 0, 0.5, 0.866]], "relaxed_in": "r²SCAN", "starting_structure": "a calculated one from the Alexandria database"}, "values": {"resistivity_300K_microohm_cm": 20, "resistivity_by_axis_300K_microohm_cm": {"a": 16, "c": 41}, "resistivity_rise_300K_percent_per_K": 0.36, "resistivity_77K_microohm_cm": 3.5, "resistivity_of_8nm_wire_along_best_of_three_axes_300K_microohm_cm": 30, "current_weighted_mean_free_path_300K_nm": 8.4, "drude_lifetime_300K_fs": 11, "electronic_thermal_conductivity_by_wiedemann_franz_300K_W_per_m_K": 38, "plasma_energy_eV": 4.8, "plasma_energy_by_axis_eV": {"a": 5.4, "c": 3.3}, "root_mean_square_fermi_speed_1e6_m_per_s": 0.72, "states_of_both_spins_at_fermi_level_per_eV_per_atom": 0.35, "electron_phonon_coupling_lambda": 0.36, "transport_electron_phonon_coupling": 0.37, "phonon_energy_below_which_half_of_the_transport_coupling_lies_meV": 11, "phonon_energy_below_which_half_of_the_resistivity_at_77K_lies_meV": 9.7}, "ground_state": {"method": "r²SCAN", "program": "dft", "energy_above_hull_meV_per_atom": 0, "magnetic_order": "none"}, "notes_on_the_results": {"notes": ["In μΩ cm, the resistivity is 1207 times the transport coupling, λ_tr, over the square of the plasma energy in eV, times 0.96 for how fully 300 K excites the phonons, and times 1.03 for the rest: the current favours the states that scatter least, and the bands change within kT of the Fermi level. The rise with temperature and the value at 77 K are by Ziman's formula, which at 77 K lay 10 to 80% above the full Boltzmann equation in our tests.", "The wire is a square one along a, the best of three directions at right angles, whose walls scatter every electron diffusely. Wires in other directions may differ: in our two tests on cubic metals, they gave up to 7% more in NiAl, and about twice as much in ReO₃.", "The mean free path isn't scaled to the converged plasma energy, and its convergence with the mesh for the Fermi surface wasn't checked. With an eighth of the points on the mesh for the Fermi surface, the resistivity comes out within 1%, and the wire's differs by under 1%. The full mesh's density of states is within 3% of the converged one. The phonons' own mesh wasn't refined. At q = (0, 0, 0.5), q = (0.5, 0, 0.5) and q = (0.5, 0.5, 0.5) in the reciprocal axes of the cell that is given, where a distortion would double the primitive cell, the phonons are merely interpolated, so an instability there could be missed."]}, "run_times": {"this_property": ["r²SCAN single point, 2 runs (10 atoms): 10 s (75 k-points) and 35 s (432 k-points) on 4 vCPUs (Intel Xeon).", "r²SCAN relaxation (10 atoms, 196 k-points, 2 steps): 10 s on 16 vCPUs (Intel Xeon).", "r²SCAN DFPT electron–phonon coupling with its ground state, Boltzmann resistivity and Eliashberg equations (10 atoms, 216 k-points, 8-point q-mesh, 4,096-point fine k- and q-mesh): 30 min on 60 vCPUs (Intel Xeon).", "Together these used 30 vCPU-hours."]}}